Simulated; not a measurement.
{"formula": "Ho3Ni6Al2", "space_group": "Im-3m", "property": "electric field gradients and quadrupole couplings", "method": {"name": "r²SCAN", "program": "our DFT code", "known_error": "In our tests on 74 crystals, 83 quadrupole couplings of various elements lay typically 10% from the measured ones, and within 25% four times in five, though small ones can be far off."}, "notes": ["The gradients are for atoms at rest. Vzz is the tensor's principal value of largest size. A coupling is the size of eQVzz/h, for the isotope's tabulated quadrupole moment Q (Stone, IAEA, INDC(NDS)-0833, 2021).", "The gradient at Ni is less sure than the known error says. In our repeats of gradients over 0.3 × 10²¹ V/m² that passed our other checks, our DFT code's and VASP's sizes differed by over a quarter at 17 of 48 sites of Ni and 12 of 44 of Ir, against 4% of all others.", "In our tests on five metals of lanthanides with 4f in the core, each relaxed in both codes, our DFT code's and VASP's gradients at atoms other than the lanthanide and Pt differed by up to a quarter, and small ones and their asymmetries by more.", "Any hyperfine field from the 4f moments of Ho is left out.", "The remaining notes are on the crystal's structure and ground state.", "Ho is calculated as trivalent, with its 4f electrons held in the core, so their moment and levels are left out. Its PAW file is pslibrary's, regenerated with an added f projector that was set by agreement with VASP."], "caution": "Some of these results are doubtful; see the notes after them.", "values": {"sites": {"Ho": {"Vzz_1e21_V_per_m2": null}, "Ni": {"Vzz_1e21_V_per_m2": -3.03, "asymmetry": 0.13, "isotope": "61Ni", "quadrupole_coupling_size_MHz": 11.9, "highest_NQR_line_MHz": 5.95}, "Al": {"Vzz_1e21_V_per_m2": 2.13, "asymmetry": 0.0, "Vzz_axis": "along ⟨111⟩", "isotope": "27Al", "quadrupole_coupling_size_MHz": 7.54, "highest_NQR_line_MHz": 2.26}}}, "structure": {"cell": {"a": 8.823}, "sites": [["Ho", "12e", 0.2943, 0, 0], ["Ni", "24h", 0, 0.3342, 0.3342], ["Al", "8c", 0.25, 0.25, 0.25]], "relaxed_in": "r²SCAN", "starting_structure": "a measured one from the Crystallography Open Database"}, "ground_state": {"method": "r²SCAN", "program": "our DFT code", "energy_above_hull_meV_per_atom": 0, "magnetic_order_without_4f_moments": "none"}, "notes_on_the_results": {"notes": ["In 10²¹ V/m², Vzz comes out as +12.8 (asymmetry 0.00) at Ho. That isn't given as a value, since the 4f electrons are frozen as a round shell, which leaves out their own gradient.", "Among the atoms of Al, Vzz lies along 4 different directions.", "By Löwdin's projections, Al's p orbital along the axis of Vzz holds 0.86 electrons, and the two across it 0.86 each on average. These counts move charge from anions to cations, so they compare only between sites with like neighbours, and to about 0.03 electron. In our tests an imbalance of under 0.2 electron followed the gradient poorly.", "At Ni, a coarser mesh of k-points may change the gradient by up to a quarter, or by 0.04 × 10²¹ V/m² where it is small."]}, "run_times": {"this_property": ["Our DFT code, r²SCAN single point with electric field gradients (22 atoms, 500 k-points): 15 s on 16 vCPUs (AMD EPYC).", "Our DFT code, r²SCAN single point with electric field gradients (22 atoms, 7×7×7 k-mesh): 28 s on 4 vCPUs (AMD EPYC).", "Our DFT code, r²SCAN single point (22 atoms, 7×7×7 k-mesh): 54 s on 4 vCPUs (AMD EPYC).", "Together these used 9.5 vCPU-minutes."]}}